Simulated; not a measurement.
{"series": "Gases through monolayer 1H-MoS₂ with no defect", "what_changes": "the gas", "about": "These values are gathered from the members' own records, and the series may have further members that aren't given here. A pair of members is compared in the methods that have both. The methods disagree on it if two put it in opposite orders, each by more than any stated margin, and it's otherwise too close to tell if one is within that margin. Signs are counted likewise. A percentage is null where the mean size is within the margin. Agreement between methods doesn't show that they're right.", "quantities": [{"quantity": "the highest saddle on the lowest way through that was found, over the free gas and the empty sheet (negative where it's no barrier to a molecule that comes from the gas), in eV", "methods_and_checks": ["Plane-wave PAW DFT in VASP 6.6.1, on a neutral, free-standing sheet. r²SCAN+rVV10 (in TaS₂ and NbS₂, rev-vdW-DF2) relaxed the minima and paths, which the learned potential PET-MAD-S 1.6 proposed, and the other functionals are single points at its structures. Energies are static, with no zero-point terms. This kind missed four of its five marks against measurements, in r²SCAN+rVV10, one of them only for want of two rates. The barriers out of bilayer silica's cage for Ar, Kr and Xe are 1% under, 11% over and 22% over those that we infer from release temperatures on Ru (Zhong et al., Adv. Funct. Mater. 29, 1806583), so their rise from Ar to Xe is 57% too steep. Ten wells on graphene are 19% deeper in all than values scaled from graphite's, and neon's twice as deep. Three wells' heights are within 4%. Of twelve measured limits on rates through perfect sheets, ten are met, and for two we have no rate. We found no measured barrier for a known vacancy, boundary or hole, so those are unchecked. The search can miss a lower path or minimum. Eight random cases were searched again, harder and from another seed: seven gave the same within 2 meV, and one a top 16% higher. In cells 1.8 times as large, three cases on graphene and h-BN had tops and wells within 7%. The other functionals are at the main one's lattice constant, so part of their spread is strain. In graphene and h-BN, RPBE gains about 0.8 eV for each Å by which the sheet's bonds lengthen in all, which can be most of a low barrier, and rev-vdW-DF2 a third of that. On the chalcogenides that turns the relaxations' noise into up to 0.01 eV, or all of helium's well. "], "members": [{"member": "H₂", "note": "In r²SCAN+rVV10 the cell's moment at the top isn't that of the empty sheet and the free gas, so the top and any rate assume that the spin changes freely on the way. The gas bonds to the opening on its way, so it may stay there, and block it or react further, instead of passing. On the way one of the gas's own bonds stretches to 4.3 Å, and then forms again. The search met a minimum in which the gas has broken, 2.86 eV over the free gas in r²SCAN+rVV10, which includes any change in the sheet's own form.", "r²SCAN+rVV10": 4.31, "HSE06+D3(BJ)": 4.06, "rev-vdW-DF2": 4.36, "RPBE+D3(0)": 4.34}, {"member": "He", "r²SCAN+rVV10": 5.33, "HSE06+D3(BJ)": 5.29, "rev-vdW-DF2": 5.35, "RPBE+D3(0)": 5.52}, {"member": "H₂O", "note": "There is no barrier to give, as the learned potential found no way on which the gas came through whole and left the sheet's atoms in their places. DFT didn't test that."}, {"member": "HF", "note": "There is no barrier to give, as the learned potential found no way on which the gas came through whole and left the sheet's atoms in their places. DFT didn't test that."}, {"member": "Ne", "r²SCAN+rVV10": 8.08, "HSE06+D3(BJ)": 8.51, "rev-vdW-DF2": 8.06, "RPBE+D3(0)": 8.57}, {"member": "N₂", "note": "There is no barrier to give, as the learned potential found no way on which the gas came through whole and left the sheet's atoms in their places. DFT didn't test that."}, {"member": "O₂", "note": "There is no barrier to give, as the learned potential found no way on which the gas came through whole and left the sheet's atoms in their places. DFT didn't test that. The potential also proposed a reaction, whose relaxation in DFT didn't converge, though it had reached -1.6 eV from the free gas in r²SCAN+rVV10 on the quicker settings."}, {"member": "Ar", "r²SCAN+rVV10": 13.35, "HSE06+D3(BJ)": 13.4, "rev-vdW-DF2": 12.73, "RPBE+D3(0)": 13.47}], "agreement": {"margin": 0.05, "all methods": {"on_each_member's_sign": {"agree": 4, "disagree": 0}, "on_each_pair's_order": {"agree": 6, "disagree": 0}}, "HSE06+D3(BJ) against r²SCAN+rVV10": {"on_each_member's_sign": {"agree": 4, "disagree": 0}, "on_each_pair's_order": {"agree": 6, "disagree": 0}, "mean_difference": 0.0475, "mean_absolute_difference_as_percent_of_the_mean_size": 2.5, "mean_absolute_difference_in_changes_between_members_as_percent_of_their_mean_size": 7.1}, "rev-vdW-DF2 against r²SCAN+rVV10": {"on_each_member's_sign": {"agree": 4, "disagree": 0}, "on_each_pair's_order": {"agree": 6, "disagree": 0}, "mean_difference": -0.142, "mean_absolute_difference_as_percent_of_the_mean_size": 2.3, "mean_absolute_difference_in_changes_between_members_as_percent_of_their_mean_size": 6.9}, "RPBE+D3(0) against r²SCAN+rVV10": {"on_each_member's_sign": {"agree": 4, "disagree": 0}, "on_each_pair's_order": {"agree": 6, "disagree": 0}, "mean_difference": 0.208, "mean_absolute_difference_as_percent_of_the_mean_size": 2.7, "mean_absolute_difference_in_changes_between_members_as_percent_of_their_mean_size": 4.9}}}, {"quantity": "the lowest unbonded minimum that was found at the opening before any hump of the way through, from above, over the free gas and the empty sheet (negative where it binds), in eV", "methods_and_checks": ["Plane-wave PAW DFT in VASP 6.6.1, on a neutral, free-standing sheet. r²SCAN+rVV10 (in TaS₂ and NbS₂, rev-vdW-DF2) relaxed the minima and paths, which the learned potential PET-MAD-S 1.6 proposed, and the other functionals are single points at its structures. Energies are static, with no zero-point terms. This kind missed four of its five marks against measurements, in r²SCAN+rVV10, one of them only for want of two rates. The barriers out of bilayer silica's cage for Ar, Kr and Xe are 1% under, 11% over and 22% over those that we infer from release temperatures on Ru (Zhong et al., Adv. Funct. Mater. 29, 1806583), so their rise from Ar to Xe is 57% too steep. Ten wells on graphene are 19% deeper in all than values scaled from graphite's, and neon's twice as deep. Three wells' heights are within 4%. Of twelve measured limits on rates through perfect sheets, ten are met, and for two we have no rate. We found no measured barrier for a known vacancy, boundary or hole, so those are unchecked. The search can miss a lower path or minimum. Eight random cases were searched again, harder and from another seed: seven gave the same within 2 meV, and one a top 16% higher. In cells 1.8 times as large, three cases on graphene and h-BN had tops and wells within 7%. The other functionals are at the main one's lattice constant, so part of their spread is strain. In graphene and h-BN, RPBE gains about 0.8 eV for each Å by which the sheet's bonds lengthen in all, which can be most of a low barrier, and rev-vdW-DF2 a third of that. On the chalcogenides that turns the relaxations' noise into up to 0.01 eV, or all of helium's well. "], "members": [{"member": "H₂", "r²SCAN+rVV10": -0.034, "HSE06+D3(BJ)": -0.071, "rev-vdW-DF2": -0.047, "RPBE+D3(0)": -0.057}, {"member": "He", "r²SCAN+rVV10": -0.01, "HSE06+D3(BJ)": -0.027, "rev-vdW-DF2": -0.016, "RPBE+D3(0)": -0.022}, {"member": "H₂O", "r²SCAN+rVV10": -0.147, "HSE06+D3(BJ)": -0.17, "rev-vdW-DF2": -0.135, "RPBE+D3(0)": -0.152}, {"member": "HF", "r²SCAN+rVV10": -0.163, "HSE06+D3(BJ)": -0.174, "rev-vdW-DF2": -0.152, "RPBE+D3(0)": -0.15}, {"member": "Ne", "r²SCAN+rVV10": -0.054, "HSE06+D3(BJ)": -0.047, "rev-vdW-DF2": -0.037, "RPBE+D3(0)": -0.038}, {"member": "N₂", "r²SCAN+rVV10": -0.091, "HSE06+D3(BJ)": -0.141, "rev-vdW-DF2": -0.091, "RPBE+D3(0)": -0.11}, {"member": "O₂", "r²SCAN+rVV10": -0.108, "HSE06+D3(BJ)": -0.113, "rev-vdW-DF2": -0.096, "RPBE+D3(0)": -0.089}, {"member": "Ar", "r²SCAN+rVV10": -0.092, "HSE06+D3(BJ)": -0.131, "rev-vdW-DF2": -0.09, "RPBE+D3(0)": -0.093}], "agreement": {"margin": 0.02, "all methods": {"on_each_member's_sign": {"agree": 7, "disagree": 0, "too_close_to_tell": 1}, "on_each_pair's_order": {"agree": 22, "disagree": 0, "too_close_to_tell": 6}}, "HSE06+D3(BJ) against r²SCAN+rVV10": {"on_each_member's_sign": {"agree": 7, "disagree": 0, "too_close_to_tell": 1}, "on_each_pair's_order": {"agree": 22, "disagree": 0, "too_close_to_tell": 6}, "mean_difference": -0.0219, "mean_absolute_difference_as_percent_of_the_mean_size": 27.0, "mean_absolute_difference_in_changes_between_members_as_percent_of_their_mean_size": 36.3}, "rev-vdW-DF2 against r²SCAN+rVV10": {"on_each_member's_sign": {"agree": 7, "disagree": 0, "too_close_to_tell": 1}, "on_each_pair's_order": {"agree": 23, "disagree": 0, "too_close_to_tell": 5}, "mean_difference": 0.00437, "mean_absolute_difference_as_percent_of_the_mean_size": 10.4, "mean_absolute_difference_in_changes_between_members_as_percent_of_their_mean_size": 19.2}, "RPBE+D3(0) against r²SCAN+rVV10": {"on_each_member's_sign": {"agree": 7, "disagree": 0, "too_close_to_tell": 1}, "on_each_pair's_order": {"agree": 22, "disagree": 0, "too_close_to_tell": 6}, "mean_difference": -0.0015, "mean_absolute_difference_as_percent_of_the_mean_size": 15.5, "mean_absolute_difference_in_changes_between_members_as_percent_of_their_mean_size": 30.5}}}]}